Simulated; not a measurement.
{"formula": "Cs3Mg2HgCl9", "space_group": "P-3m1", "property": "band gap", "method": {"name": "HSE06, without phonons or spin–orbit coupling, but for the values that name the coupling", "program": "dft", "known_error": "In our tests on 150 semiconductors to which it gave 1 to 4 eV, HSE06 missed the measured gap by 0.3 eV on average, and was up to about 1 eV too narrow in ionic ones."}, "notes": ["The change that spin–orbit coupling makes to the gap is from HSE06 made self-consistent with it.", "In our tests on 16 gaps under 4 eV, HSE06 with the coupling was 0.2 eV narrower than measured on average, and it can be 1 eV narrower in an ionic crystal."], "structure": {"cell": {"a": 7.236, "c": 8.88}, "sites": [["Cs", "1a", 0, 0, 0], ["Cs", "2d", "1/3", "2/3", 0.3364], ["Mg", "2d", "1/3", "2/3", 0.8425], ["Hg", "1b", 0, 0, 0.5], ["Cl", "3e", 0.5, 0, 0], ["Cl", "6i", 0.1719, 0.8281, 0.6749]], "relaxed_in": "r²SCAN+rVV10", "starting_structure": "a calculated one from the Alexandria database"}, "values": {"band_gap_eV": 3.39, "gap_type": "indirect", "valence_top_at": "A", "conduction_bottom_at": "Γ", "least_direct_gap_eV": 3.45, "least_direct_gap_at": "Γ", "band_gap_with_spin_orbit_eV": 3.34, "least_direct_gap_with_spin_orbit_eV": 3.4}, "ground_state": {"method": "r²SCAN+rVV10", "program": "dft", "energy_above_hull_meV_per_atom": 16, "band_gap_eV": 2.64, "band_gap_with_spin_orbit_eV": 2.59, "magnetic_order": "none"}, "run_times": {"this_property": ["HSE06 single point with band energies (15 atoms, 36 k-points, bands at 3 k-points): 45 s on 16 vCPUs (Intel Xeon).", "HSE06 single point (15 atoms, 18 k-points): 17 s on 16 vCPUs (Intel Xeon).", "HSE06+SOC single point (15 atoms, 18 k-points): 1.7 min on 16 vCPUs (Intel Xeon).", "Together these used 43 vCPU-minutes."]}}